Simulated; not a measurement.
{"formula": "YMgRhPd", "space_group": "F-43m", "property": "Bader charges", "method": {"name": "r²SCAN, with Bader's analysis of the density", "program": "our DFT code", "known_error": "In our tests on over 100 crystals, our DFT code's and VASP's mean charges of an element differed by 0.01 e in the median, and by about 0.3 e at most, in perchlorates, where our DFT code's match a calculation with all the electrons."}, "notes": ["A Bader charge is not an oxidation state: in a salt it's usually smaller, and in an alloy it also counts how the atoms share the space.", "Our own script averages the atoms' charges, and gives any maximum of the density on a bond between two like atoms of a non-metal or metalloid to those atoms.", "Electrons between the atoms, as in an electride, count as an atom's unless the density has a maximum there."], "structure": {"cell": {"a": 6.618}, "sites": [["Y", "4a", 0, 0, 0], ["Mg", "4b", 0.5, 0.5, 0.5], ["Rh", "4c", 0.25, 0.25, 0.25], ["Pd", "4d", 0.75, 0.75, 0.75]], "relaxed_in": "r²SCAN", "starting_structure": "a calculated one from the Alexandria database"}, "values": {"mean_charges_e": {"Y": 1.65, "Mg": 1.55, "Rh": -1.73, "Pd": -1.47}, "mean_basin_volumes_Å3": {"Y": 13.9, "Mg": 6.0, "Rh": 27.1, "Pd": 25.4}}, "ground_state": {"method": "r²SCAN", "program": "our DFT code", "energy_above_hull_meV_per_atom": 51, "magnetic_order": "none"}, "run_times": {"this_property": ["Our DFT code, r²SCAN single point with Bader charges (4 atoms, 14×14×14 k-mesh): 17 s on 4 vCPUs (Intel Xeon)."]}}